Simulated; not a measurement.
{"formula": "Sr2Rh2Ga", "space_group": "C2/c", "property": "relaxed structure and formation energy", "method": {"name": "r²SCAN", "program": "dft", "known_error": "On alloys and other crystals with few anions or none in our tests, it missed measured formation enthalpies by 0.05 eV per atom and volumes by 1.5% on average. Its competing phases and elements may have used one too. Put on one zero, their energies agreed within 0.13 meV per atom in nine of ten, but about one magnetic run in fifty ended in another state."}, "notes": ["A learned potential took the relaxation's first steps, and DFT finished it. No distortion of lower symmetry was looked for, except any that an order of spins or orbitals brings, so the crystal may be unstable against one.", "The hull is built from a list of measured and predicted phases of these elements, in the same method. Most of those were relaxed by a learned potential and then loosely by DFT, which in a few left the potential's cell as it was.", "In our tests the cohesive energies of 22 transition metals missed by 0.4 eV per atom on average, and a compound carries its elements' errors in proportion.", "The states at the Fermi level are averaged over about 0.1 eV.", "The formation energy is relative to fcc Sr (ferromagnetic in r²SCAN, unlike the real metal; the moments lower that metal by about 8 meV per Sr atom), fcc Rh and α-Ga.", "Our list of phases has no other structure of this formula, so none was compared."], "structure": {"cell": {"a": 10.244, "b": 5.983, "c": 7.662, "beta": 102.15}, "sites": [["Sr", "8f", 0.1475, 0.1345, 0.143], ["Rh", "8f", 0.1329, 0.3618, 0.5099], ["Ga", "4e", 0, 0.5827, 0.25]], "relaxed_in": "r²SCAN", "before_relaxation": {"source": "a calculated one from the Open Quantum Materials Database", "space_group": "C2/c", "cell": {"a": 10.354, "b": 6.012, "c": 7.726, "beta": 102.1}, "sites": [["Sr", "8f", 0.1475, 0.1336, 0.1436], ["Rh", "8f", 0.1327, 0.3621, 0.5097], ["Ga", "4e", 0, 0.5854, 0.25]]}}, "values": {"formation_energy_eV_per_atom": -0.53, "energy_above_hull_meV_per_atom": 0, "cohesive_energy_eV_per_atom": 3.99, "band_gap_eV": 0.0, "states_at_fermi_level_per_eV_per_atom": 0.38, "unenhanced_sommerfeld_coefficient_mJ_per_K2_per_mol_of_atoms": 0.91, "density_g_per_cm3": 6.52, "volume_Å3_per_atom": 22.95, "magnetic_order": "none", "dimensions_of_bonding": 3, "is_polar": false, "nearest_neighbours_Å": {"Rh–Ga": 2.53, "Sr–Rh": 3.1}, "neighbours": {"Sr": "6 Rh at 3.10 to 3.19 Å, 4 Ga at 3.27 to 3.79 Å and 5 Sr at 3.61 to 3.82 Å", "Rh": "2 Ga at 2.53 Å, 1 Rh at 2.78 Å and 6 Sr at 3.10 to 3.19 Å [1 more Rh at 3.16 Å]", "Ga": "4 Rh at 2.53 Å and 8 Sr at 3.27 to 3.79 Å"}, "shortest_distances_of_other_pairs_Å": {"Ga–Ga": 3.96}, "lowest_mixture_of_other_formulas": [{"formula": "SrRhGa", "space_group": "P4/nmm", "share_of_atoms": 0.6, "formation_energy_eV_per_atom": -0.699, "structure_is_from": "OQMD"}, {"formula": "SrRh2", "space_group": "Fd-3m", "share_of_atoms": 0.225, "formation_energy_eV_per_atom": -0.278, "structure_is_from": "the Materials Project"}, {"formula": "Sr5Rh2", "space_group": "C2/c", "share_of_atoms": 0.175, "formation_energy_eV_per_atom": -0.195, "structure_is_from": "Alexandria"}], "energy_above_that_mixture_meV_per_atom": -14}, "notes_on_the_results": {"notes": ["The relaxed crystal is itself among the listed phases, one from OQMD.", "No lower state came from starting with parallel spins."]}, "run_times": {"relaxation_and_ground_state": ["The learned potential PET-MAD, first guess at the structure, which DFT may not use (10 atoms): 11 s on 4 vCPUs (AMD EPYC).", "r²SCAN single point, 2 runs (10 atoms): 15 s (144 k-points, light settings) and 17 s (48 k-points, spin-polarised) on 4 vCPUs (AMD EPYC).", "r²SCAN single point, 3 runs (10 atoms): from 9 s (144 k-points, spin-polarised, light settings) to 15 s (400 k-points) on 16 vCPUs (AMD EPYC), summing to 34 s.", "r²SCAN relaxation (10 atoms, 192 k-points, 5 steps): 20 s on 16 vCPUs (AMD EPYC).", "r²SCAN single point with band energies (10 atoms, 192 k-points, bands at 298 k-points): 25 s on 16 vCPUs (AMD EPYC).", "Together these used 24 vCPU-minutes."]}}